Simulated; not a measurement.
{"formula": "TlMnBrCl2", "space_group": "P4/mmm", "property": "relaxed structure and formation energy", "method": {"name": "r²SCAN+U+rVV10 (U = 1.7 eV on Mn)", "program": "our DFT code", "known_error": "On oxides and halides with a U in our tests, it missed measured formation enthalpies by 0.03 eV per atom and volumes by 2% on average. Its competing phases and elements may have used any of our builds. Put on one zero, their energies agreed within 0.13 meV per atom in nine of ten, but about one magnetic run in fifty ended in another state."}, "notes": ["A learned potential took the relaxation's first steps, and DFT finished it. No distortion of lower symmetry was looked for, except any that an order of spins or orbitals brings, so the crystal may be unstable against one.", "The values with spin–orbit coupling rest on a further run, with no atom moved and the spins started along c. All the others leave it out. In our tests on six compounds, our DFT code and VASP differed by 0.01 eV per atom on average in the coupling's effect on the formation energy.", "The hull is built from a list of measured and predicted phases of these elements, in the same method. Most of those were relaxed by a learned potential and then loosely by DFT, which in a few left the potential's cell as it was.", "The energies of the metals with a U, and of O₂, F₂ and Cl₂, each have a shift that is fitted to measured formation enthalpies.", "The formation energy is relative to hcp Tl, Mn's fitted energy, solid Br₂ and Cl₂'s fitted energy.", "Our list of phases has no other structure of this formula, so none was compared.", "Its gap is called direct or indirect in the zone of the magnetic cell, which is twice as large as the crystal's primitive cell and folds its bands.", "In our tests on five chlorides and bromides, the gap in r²SCAN with a U was up to 1.5 eV too narrow.", "With spin–orbit coupling a gap in r²SCAN+U+rVV10 is usually too narrow, so it needn't be nearer the real one than the gap without.", "r²SCAN+U+rVV10 can choose the wrong magnetic order, or give one to a crystal that really has none."], "values": {"formation_energy_eV_per_atom": -1.344, "energy_above_hull_meV_per_atom": 29, "band_gap_eV": 3.95, "gap_is_direct": false, "least_direct_gap_eV": 4.07, "density_g_per_cm3": 5.18, "volume_Å3_per_atom": 26.3, "magnetic_order": "antiferromagnetic", "kind_of_order_is_decided_in_this_method": true, "net_moment_μB_per_formula_unit": 0.0, "formation_energy_with_spin_orbit_eV_per_atom": -1.304, "band_gap_with_spin_orbit_eV": 3.59, "dimensions_of_bonding": 3, "is_polar": false, "nearest_neighbours_Å": {"Mn–Cl": 2.48, "Mn–Br": 2.67, "Tl–Br": 3.51}, "neighbours": {"Tl": "4 Br at 3.51 Å [TlBr₄ square]", "Mn": "4 Cl at 2.48 Å and 2 Br at 2.67 Å [MnCl₄Br₂ octahedron]", "Br": "2 Mn at 2.67 Å (180° apart) and 4 Tl at 3.51 Å", "Cl": "2 Mn at 2.48 Å (180° apart)"}, "shortest_distances_of_other_pairs_Å": {"Tl–Cl": 3.64}, "lowest_mixture_of_other_formulas": [{"formula": "TlMnCl3", "space_group": "Pnma", "share_of_atoms": 0.667, "formation_energy_eV_per_atom": -1.48, "structure_is_from": "the Materials Project"}, {"formula": "TlMnBr3", "space_group": "Pnma", "share_of_atoms": 0.333, "formation_energy_eV_per_atom": -1.159, "structure_is_by_analogy": true}], "energy_above_that_mixture_meV_per_atom": 29}, "structure": {"cell": {"a": 4.964, "c": 5.337}, "sites": [["Tl", "1a", 0, 0, 0], ["Mn", "1d", 0.5, 0.5, 0.5], ["Br", "1c", 0.5, 0.5, 0], ["Cl", "2e", 0, 0.5, 0.5]], "relaxed_in": "r²SCAN+U+rVV10 (U = 1.7 eV on Mn)", "before_relaxation": {"source": "a calculated one from the Alexandria database", "space_group": "P4/mmm", "cell": {"a": 5.018, "c": 5.449}, "sites": [["Tl", "1a", 0, 0, 0], ["Mn", "1d", 0.5, 0.5, 0.5], ["Br", "1c", 0.5, 0.5, 0], ["Cl", "2e", 0, 0.5, 0.5]]}}, "notes_on_the_results": {"notes": ["Through its 4 Br, Tl shares edges with 4 Tl, and corners with 4 Tl (Tl–Br–Tl 180°) and 8 Mn. Through its 2 Br and 4 Cl, Mn shares corners with 8 Tl and 6 Mn (Mn–Cl/Br–Mn 180°).", "Occupations of the d shells' natural orbitals, out of 1 for each spin, with U = 1.7 eV on Mn: Mn, majority 1.00 × 3, 0.99 × 2 and minority 0.11, 0.10, 0.03 × 3."]}, "run_times": {"relaxation_and_ground_state": ["The learned potential PET-OMat, first guess at the structure, which DFT may not use (5 atoms): 12 s on 4 vCPUs (Intel Xeon).", "Our DFT code, r²SCAN+U+rVV10 single point, 11 runs (spin-polarised): from 8 s (5 atoms, 5×5×5 k-mesh) to 20 s (10 atoms, 48 k-points, light settings) on 4 vCPUs (Intel Xeon), summing to 2.2 min.", "Our DFT code, r²SCAN+U+rVV10 relaxation (5 atoms, 5×5×5 k-mesh, spin-polarised, 5 steps): 14 s on 4 vCPUs (Intel Xeon).", "Our DFT code, r²SCAN+U+rVV10 relaxation, 2 runs (spin-polarised): 11 s (5 atoms, 288 k-points, 2 steps) and 13 s (10 atoms, 144 k-points, 4 steps) on 16 vCPUs (Intel Xeon).", "Our DFT code, r²SCAN+U+rVV10 single point with band energies, 2 runs (10 atoms, 144 k-points, spin-polarised): 11 s (bands at 28 k-points) and 12 s (bands at 43 k-points) on 16 vCPUs (Intel Xeon).", "Our DFT code, r²SCAN+U+rVV10 single point with band energies (10 atoms, 3×3×3 k-mesh, bands at 8 k-points, spin-polarised): 13 s on 4 vCPUs (Intel Xeon).", "Our DFT code, r²SCAN+U+rVV10+SOC single point with band energies, 2 runs (10 atoms, 3×3×3 k-mesh): 11 s (bands at 8 k-points) and 15 s (with a search for the band edges over many further k-points) on 16 vCPUs (Intel Xeon).", "Together these used 31 vCPU-minutes."]}}